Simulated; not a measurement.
{"formula": "Be4Te3Se", "space_group": "P-4m2", "property": "point defect", "of": {"defect": "Li on Be's site", "site": ["Be", "2g", 0, 0.5, 0.6103]}, "method": {"name": "HSE06 supercell at one k-point, with the atoms held where r²SCAN left them after a search in PBEsol, and corrected for its size", "program": "VASP 6.6.1, with our DFT code for the band gap and the permittivities, and pydefect 0.10.1 for the correction"}, "notes": ["Charges from +1 to −1 were calculated, in a supercell of 64 atoms whose images lie 11.1 Å apart. There, at one mean-value k-point, away from Γ, VASP relaxed nine defect structures with PBEsol, and then, with r²SCAN, the best at each charge that the defect held. A relaxation stops, often at its first step in the second functional, once it is predicted to gain under 4 meV more in the first or 8 meV in the second, and that gain is counted. One that runs out of steps may have up to 50 meV left. The size correction (after Kumagai and Oba) uses a static permittivity of 8.1 to 8.2 by axis. Of two sites it is on the one that is lowest at a charge of −1, by 0.35 eV in PBEsol. Its other charges were started only there, and on another site its levels may differ.", "Only the nearest neighbours are listed, so longer bonds may be left out.", "The remaining notes are on the crystal's structure and ground state.", "The gap in r²SCAN is typically 20 to 30% too narrow, by our tests.", "With spin–orbit coupling a gap in r²SCAN is usually too narrow, so it needn't be nearer the real one than the gap without."], "caution": "Some of these results are doubtful; see the notes after them.", "structure": {"cell": {"a": 3.92, "c": 11.049}, "sites": [["Be", "2g", 0, 0.5, 0.13], ["Be", "2g", 0, 0.5, 0.6103], ["Te", "1a", 0, 0, 0], ["Te", "2f", 0.5, 0.5, 0.2595], ["Se", "1d", 0, 0, 0.5]], "relaxed_in": "r²SCAN", "starting_structure": "a calculated one, made by putting other elements into a structure from the Materials Project or the Crystallography Open Database and relaxing it with the learned potential PET-OMat"}, "values": {"host_band_gap_eV": 2.63, "stable_charges": [0, -1], "transition_levels": [{"charges": "0/-1", "above_valence_band_eV": 0.1, "below_conduction_band_eV": 2.53, "kind": "shallow acceptor"}]}, "ground_state": {"method": "r²SCAN", "program": "our DFT code", "energy_above_hull_meV_per_atom": 28, "magnetic_order": "none"}, "notes_on_the_results": {"notes": ["VASP then ran HSE06 on two of the defect's structures and on the perfect cell, with the atoms held. Those are the states that were stable in r²SCAN or might become so, and the hybrid hasn't tested any other charge. The valence-band top is the perfect cell's highest level, moved by r²SCAN's step from its k-point to the true top, and the gap of 2.6 eV is HSE06's by our DFT code. These values leave out spin–orbit coupling, which narrows the ground state's gap by 0.28 eV.", "As the Fermi level rises through the gap, the defect's charge goes from 0 to −1. (0/−1) is shallow: no deeper state of its hole was found, and a hydrogen-like model with a calculated band mass of 0.48 free-electron masses binds it by roughly 0.098 eV. No positive state was found to be stable in the gap.", "Counting from the valence-band top, the study from r²SCAN's energies, in the same gap, has (0/−1) shallow, about 0.098 eV from the valence-band top by a hydrogen-like model.", "At a charge of −1, it has 2 Se at 2.45 Å and 2 Te at 2.61 Å, where Be had 2 Se at 2.31 Å and 2 Te at 2.43 Å.", "In HSE06 some of the charge is in a band at a charge of 0, so that state is left out.", "These further numbers aren't settled. A state at a charge of 0 isn't counted, since some of the charge is in a band. If it is counted, then by HSE06's own states, at 0 and −1, (0/−1) lies 0.11 eV above the valence-band top. The energy of so spread a hole depends on the cell. At its one k-point, the perfect crystal's highest filled level lies 0.20 eV below the valence-band top, and the hole gains up to 0.10 eV by exchange with itself.", "A shallow level's depth isn't the hybrid's own, since the model takes its mass and permittivity from the study in r²SCAN. HSE06 often makes so wide a gap too narrow, by a few tenths of an eV or, in the widest, by over 2 eV, so levels may lie further from one edge or both than is given, and one just inside the true gap may be missed."], "on_the_method": {"known_error": "Only two deep acceptors' levels were checked, which were 0.06 and 0.13 eV deeper than measured."}}, "run_times": {"this_property": ["Our DFT code, r²SCAN single point (8 atoms, 50 k-points): 6 s on 4 vCPUs (AMD EPYC).", "Our DFT code, HSE06 single point with band energies (8 atoms, 50 k-points, bands at 3 k-points): 40 s on 16 vCPUs (AMD EPYC).", "Our DFT code, r²SCAN single point with band energies (8 atoms, 128 k-points, bands at 4 k-points): 10 s on 4 vCPUs (AMD EPYC).", "Our DFT code, r²SCAN DFPT Γ-point phonons, permittivity and Born charges with their ground state (8 atoms, 100 k-points, further k-points of its own for the field's response): 30 s on 16 vCPUs (AMD EPYC).", "pydefect, finite-size charge corrections, 9 runs: 2 to 3 s each on 4 vCPUs (AMD EPYC), summing to 25 s.", "Its runs, timed or not, include those on the perfect crystal, and the semilocal search for the defect's structures."]}}